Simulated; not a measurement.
{"formula": "Tb6OsI10", "space_group": "P-1", "property": "Mössbauer parameters", "of": {"nucleus": "189Os"}, "method": {"name": "r²SCAN+rVV10", "program": "our DFT code", "known_error": "In our tests its isomer shifts missed 5 measured ones by 0.18 mm/s on average, of a range of 5.3."}, "notes": ["The parameters are for atoms at rest. They are calculated with harder PAW data than usual. Velocities are for the γ ray of 36.2 keV. The coupling is eQVzz, for the ground level's tabulated quadrupole moment Q of +860 mb (Stone, IAEA, INDC(NDS)-0833, 2021).", "The hyperfine field rests on the calculated magnetic order, leaves out its orbital and dipolar parts, which can be as large, and isn't given as a value. It has hardly been tested at this nucleus, and may be several times off.", "The isomer shift is against a source of ¹⁸⁹Ir, from the density at the nucleus by a straight line that is fitted to the measured shifts of 5 sites. So few sites, none of them in an alloy, make the known error itself unsure, and three of them are complex ions, which we calculated in salts of our own choice. We haven't compared this nucleus's calculated couplings with measured ones. Any hyperfine field from the 4f moments of Tb is left out.", "Spin–orbit coupling is left out, which can move the gradients at and beside Os and I. In our tests it moved some heavy elements' by next to nothing, and Bi's in Bi₂Se₃ by over half.", "The gradients are those of the magnetic state, whose order, uneven filling of the orbitals or slight distortion can give a site a gradient or an asymmetry that the structure's symmetry forbids.", "The remaining notes are on the crystal's structure and ground state.", "Tb is calculated as trivalent, with its 4f electrons held in the core, so their moment and levels are left out. Its PAW file is pslibrary's, regenerated with an added f projector that was set by agreement with VASP.", "The ground state leaves out spin–orbit coupling, which may narrow or close its gap.", "r²SCAN+rVV10 can choose the wrong magnetic order, or give one to a crystal that really has none."], "caution": "The crystal's structure or ground state is in some doubt; see the notes after the results.", "structure": {"cell": {"a": 7.635, "b": 9.559, "c": 9.576, "alpha": 107.63, "beta": 97.19, "gamma": 105.31}, "sites": [["Tb", "2i", 0.0292, 0.7147, 0.9153], ["Tb", "2i", 0.1136, 0.039, 0.7586], ["Tb", "2i", 0.3625, 0.1312, 0.1721], ["Os", "1a", 0, 0, 0], ["I", "2i", 0.0885, 0.3709, 0.8149], ["I", "2i", 0.2028, 0.7302, 0.6403], ["I", "2i", 0.2695, 0.09, 0.4654], ["I", "2i", 0.3633, 0.4623, 0.2771], ["I", "2i", 0.4525, 0.8112, 0.094]], "relaxed_in": "r²SCAN+rVV10", "starting_structure": "a calculated one from the Materials Project"}, "values": {"sites": {"Os": {"isomer_shift_mm_per_s": -2.91, "contact_hyperfine_field_T": null}}}, "ground_state": {"method": "r²SCAN+rVV10", "program": "our DFT code", "energy_above_hull_meV_per_atom": 0, "magnetic_order_without_4f_moments": "ferromagnetic", "kind_of_order_is_decided_in_this_method": false}, "notes_on_the_results": {"notes": ["At Os the calculation gives a contact hyperfine field of −59.0 T, counted as positive along the crystal's net spin moment.", "By Löwdin's projections, Os's d orbitals hold 7.10 electrons, and dxy + dx²−y² − (dxz + dyz)/2 − dz² is +0.01, with z along the axis of Vzz. These counts move charge from anions to cations, so they compare only between sites with like neighbours, and to about 0.03 electron. A positive imbalance makes Vzz more positive, but uneven p orbitals, which aren't counted, often outweigh it.", "The remaining notes are on the crystal's structure and ground state.", "The magnetic order is undecided, since no order with opposed spins was tried.", "A further run in VASP shows that spin–orbit coupling may open, close or invert a gap in the ground state.", "In r²SCAN+rVV10, a gap as narrow as this crystal's is often half the real one, or less."]}, "run_times": {"this_property": ["Our DFT code, r²SCAN+rVV10 single point with electric field gradients (17 atoms, 360 k-points, spin-polarised, 800 eV cutoff): 50 min on 32 vCPUs (AMD EPYC).", "Our DFT code, r²SCAN+rVV10 single point with electric field gradients (17 atoms, 175 k-points, spin-polarised, 800 eV cutoff): 11 min on 16 vCPUs (AMD EPYC).", "Our DFT code, r²SCAN+rVV10 single point (17 atoms, 175 k-points, spin-polarised): 6.9 min on 16 vCPUs (AMD EPYC).", "Together these used 32 vCPU-hours."]}}